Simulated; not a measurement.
{"formula": "C3H6BrLiN2", "space_group": "P2_1/c", "property": "orbital make-up of the electronic states", "method": {"name": "r²SCAN+rVV10, with Löwdin's projections of the states", "program": "our DFT code", "known_error": "In our tests on 61 crystals, our DFT code and VASP agreed within 0.05 eV on a centre and 1 point on a share nine times in ten, but another choice of orbitals often changes a share by 10 to 60% of itself, and typically moves a centre by 0.1 eV, or by 0.3 for an early metal's d and 0.7 for a metal's p."}, "notes": ["Our DFT code projects the states on free atoms' orbitals, made orthogonal by Löwdin's method, and our own script averages over energy, so counts and shares are approximate.", "A shell's centre is the mean energy of the middle 80% of its filled states, over all its element's atoms, and its marks are the means around their 10% and 90% points. Its count includes its share of the bonds, so a formally empty shell has one too.", "What a shell has below the lowest energy that is counted, as in the 2s bands of N, O and F, is left out, so its count can be short.", "Energies are from the valence-band top, and states are counted down to −12 eV. A shell may have gaps between its marks, so its centre is a mean and needn't be a level. Weight in a distant band can pull a mark far out, and the centre too.", "The shares of the highest filled and the lowest empty state are means over any states that are degenerate with them. Those within 0.3 eV can differ, since a flatter band nearby can outweigh that state.", "The rest of the states lies in shells that aren't named, such as most elements' outer s, or in no orbital, as between the atoms. Most metals' empty p shells aren't projected on, so their neighbours' counts and shares take in part of that weight.", "These states are calculated without spin–orbit coupling, which would split Br 4p.", "The remaining notes are on the crystal's structure and ground state.", "The gap in r²SCAN+rVV10 is typically 20 to 30% too narrow, by our tests."], "values": {"filled_shells": {"C 2p": {"electrons_per_atom": 2.7, "centre_eV": -4.98, "lower_mark_eV": -7.5, "upper_mark_eV": -3.2}, "N 2p": {"electrons_per_atom": 3.3, "centre_eV": -3.79, "lower_mark_eV": -7.3, "upper_mark_eV": -0.3}, "H 1s": {"electrons_per_atom": 0.6, "centre_eV": -5.03, "lower_mark_eV": -7.8, "upper_mark_eV": -2.8}, "Br 4p": {"electrons_per_atom": 5.8, "centre_eV": -0.89, "lower_mark_eV": -1.6, "upper_mark_eV": -0.3}}, "shares_within_0.3_eV_of_the_valence_band_top_percent": {"N 2p": 51, "Br 4p": 35, "H 1s": 7, "C 2p": 5, "the rest": 2}, "shares_within_0.3_eV_of_the_conduction_band_bottom_percent": {"C 2p": 44, "N 2p": 34, "H 1s": 5, "the rest": 17}, "shares_of_the_highest_filled_state_percent": {"N 2p": 59, "Br 4p": 26, "H 1s": 8, "C 2p": 5, "the rest": 2}, "shares_of_the_lowest_empty_state_percent": {"C 2p": 37, "N 2p": 27, "H 1s": 10, "the rest": 26}}, "structure": {"cell": {"a": 4.132, "b": 17.246, "c": 8.595, "beta": 99.01}, "sites": [["Li", "4e", 0.2353, 0.061, 0.4328], ["C", "4e", 0.0141, 0.1331, 0.0062], ["C", "4e", 0.0771, 0.2354, 0.4198], ["C", "4e", 0.2937, 0.6846, 0.7485], ["N", "4e", 0.0804, 0.6991, 0.5986], ["N", "4e", 0.2093, 0.1755, 0.4339], ["H", "4e", 0.2058, 0.607, 0.4608], ["H", "4e", 0.1715, 0.6473, 0.8242], ["H", "4e", 0.1424, 0.0894, 0.9466], ["H", "4e", 0.1707, 0.1529, 0.1125], ["H", "4e", 0.358, 0.7397, 0.807], ["H", "4e", 0.5151, 0.6554, 0.7255], ["Br", "4e", 0.3112, 0.5078, 0.1977]], "relaxed_in": "r²SCAN+rVV10", "starting_structure": "a measured one from the Crystallography Open Database"}, "ground_state": {"method": "r²SCAN+rVV10", "program": "our DFT code", "energy_above_hull_meV_per_atom": 216, "magnetic_order": "none"}, "notes_on_the_results": {"notes": ["The remaining notes are on the crystal's structure and ground state.", "Its volume ends 7% smaller than in the measured structure from which it began. The calculation leaves out thermal and zero-point expansion."]}, "run_times": {"this_property": ["Our DFT code, r²SCAN+rVV10 single point with density of states (52 atoms, 54 k-points, 392-point k-mesh for the density of states): 1.7 min on 16 vCPUs (AMD EPYC)."]}}